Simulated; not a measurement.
{"step": "H2O* + I* → HI* + OH*", "face": "NiSi(111)", "about": "Part of a network of reactions for the thermal atomic layer deposition of NiSi on itself. The slab was cut from the crystal at rev-vdW-DF2's lattice (a = 5.156, b = 3.364, c = 5.600 Å), and is 8.2 Å thick, with its lowest 57% of atoms held and Ni and Si outermost. In rev-vdW-DF2 it had the lowest surface energy, by only 1 to 3%, of 39 endings of 9 low-index faces that aren't polar, each in its smallest cell, at chemical potentials midway between those of the film's equilibria with its two neighbouring solids. In rev-vdW-DF2's tests of this slab with Cl, CO and an adatom, a finer k-mesh than the energies' moved an energy of adsorption by up to 0.01 eV (0.8%), a wider cell (where the site was the same) by 0.009 eV (0.7%), and more held layers by 0.03 eV (2.3%), where the percentages are of those energies' mean size.", "method": "Plane-wave PAW DFT in our DFT code. rev-vdW-DF2 made the structures and vibrations, from starts that learned potentials proposed, and r²SCAN+rVV10, optB88-vdW and RPBE are single points on those structures. optB88-vdW is close kin to rev-vdW-DF2, so their agreement shows little, and RPBE has no dispersion, so it binds large fragments too weakly. A star marks what is adsorbed. Each fragment is alone in its cell on a clean face, where a film that grows is crowded and rough. Energies are electronic, with no zero-point energy unless they say so. The slab is Ni42Si48, with its lowest 51 atoms held, in a cell of 1.16 nm² by 25 Å, with a dipole correction. Its k-mesh is 2×2 shifted for structures and 3×3 shifted for energies, which are extrapolated from a Gaussian smearing of 0.2 eV. Each energy had a search for lower electronic states. rev-vdW-DF2's also tested for a magnet, and the other methods have spin only where it found one. Wavenumbers are with the slab held still, so by the reduced mass the stretch of a bond to one of its atoms is too low, by up to about half where that atom is much the lighter. Reactants and products are each at their lowest found, and apart, from runs that aren't among those timed here. Atoms count as bonded within 1.22 times the sum of their covalent radii plus 0.1 Å, and hollows of different stacking aren't told apart.", "search": "The learned potential PET-MAD began 18 scans and 40 guesses with the bonds half made, and refined the lowest, which it also tried at 24 other places. Another learned potential climbed from 32 copies of the lowest tops. DFT tried 2 of the lowest paths, and a lower one may exist. Moves between sites and conformers are taken to be faster than the step. One calculator jumped between all these structures, which is the likely cause of any warning on its trajectory's energy.", "known_errors": ["Against 15 barriers of small molecules on Ru, Rh, Ir and NiAl, derived from measurements (three are those of functionals that match molecular beams, one of them RPBE), the mean absolute error was 0.41 eV (46% of the mean size) in rev-vdW-DF2, 0.50 (55%) in r²SCAN+rVV10, 0.35 (39%) in optB88-vdW and 0.16 (18%) in RPBE. On average rev-vdW-DF2 put the 7 from the gas 0.56 eV (77%) too low, the 5 splittings on the surface 0.29 eV (31%) too low and the 3 recombinations 0.28 eV (22%) too high. In rev-vdW-DF2, 29 differences between them of over 0.2 eV (0.87 on average) were 58% off, and 86% had the right sign. So rev-vdW-DF2 missed our pass mark (0.2 eV and 25%, with differences under 50% off and 85% right in sign). RPBE met it. Trends between faces are barely tested. No measured case had a halogen, a precursor or a large ligand, or was on Mo or a silicide.", "A random 162 steps were searched again on PET-MAD alone, about three times as hard and from another seed. In rev-vdW-DF2 its top was over 0.1 eV lower (about 14% of a typical barrier) in 24, and that much higher in 11. Only 10 of the lower ones were converged saddles that lead to the products, and those were at most 0.5 eV lower.", "As a test of the program alone, VASP made r²SCAN+rVV10 single points on the same structures for 1099 steps of smaller fragments without spin. Its barriers differed from our DFT code's by a mean 0.004 eV (0.6% of their mean size), and by at most 0.03."], "outcome": "The top is a saddle that was converged on DFT's forces, with a negative curvature along its mode. DFT relaxations from its two sides gave the structures before and after it. Those could stop at 0.05 eV/Å, so either may be a shelf and no true minimum.", "top_above_the_reactants_eV": {"rev-vdW-DF2": 0.61, "r²SCAN+rVV10": 0.76, "optB88-vdW": 0.55, "RPBE": 0.67, "range": "0.21 eV, 32% of their mean size (0.21 eV without RPBE)"}, "reaction_energy_eV": {"rev-vdW-DF2": 0.49, "r²SCAN+rVV10": 0.63, "optB88-vdW": 0.41, "RPBE": 0.47, "range": "0.22 eV, 44% of their mean size (0.22 eV without RPBE)", "signs": "agree"}, "rates": {"about": "By transition-state theory, at kT/h over the highest in free energy of the top and the two sides, with no tunnelling, diffusion or count of equivalent paths. Where two fragments meet, a constant is per site, and is to be multiplied by both coverages. The adsorbate's atoms vibrate harmonically on a rigid slab, with imaginary modes and those under 50 cm⁻¹ raised to that, which understates the entropy of what is loosely bound.", "°C": [200, 300, 400], "forward": {"rev-vdW-DF2_zero_point_change_to_the_top_eV": -0.16, "rev-vdW-DF2_prefactor_over_the_top_at_300_°C_per_s": "1.9e+12", "log10_rate_constant_per_s": {"rev-vdW-DF2": [7.4, 8.3, 8.9], "r²SCAN+rVV10": [5.9, 7.0, 7.8], "optB88-vdW": [8.0, 8.8, 9.3], "RPBE": [6.8, 7.8, 8.4], "range": [2.1, 1.8, 1.5], "range_without_RPBE": [2.1, 1.8, 1.5]}}, "backward": {"rev-vdW-DF2_zero_point_change_to_the_top_eV": -0.01, "rev-vdW-DF2_prefactor_over_the_top_at_300_°C_per_s": "4.4e+11", "log10_rate_constant_per_s": {"rev-vdW-DF2": [10.6, 10.7, 10.8], "r²SCAN+rVV10": [10.4, 10.6, 10.7], "optB88-vdW": [10.3, 10.5, 10.7], "RPBE": [9.7, 10.0, 10.2], "range": [0.9, 0.7, 0.6], "range_without_RPBE": [0.3, 0.2, 0.1]}}}, "in_rev-vdW-DF2": {"apart": {"H2O*": "O to 1 Si", "I*": "I to 1 Si", "HI*": "no bond to the slab", "OH*": "O to 1 Si"}, "along_the_path": {"before": {"eV_against_the_top_on_the_structures_mesh": -0.21, "parting_O1–H2_Å": 1.03, "forming_H2–I4_Å": 2.34, "bonded": "O to 1 Si; I to 1 Si"}, "top": {"eV_against_the_top_on_the_structures_mesh": 0.0, "parting_O1–H2_Å": 1.38, "forming_H2–I4_Å": 1.81, "bonded": "O to 1 Si"}, "after": {"eV_against_the_top_on_the_structures_mesh": -0.08, "parting_O1–H2_Å": 2.0, "forming_H2–I4_Å": 1.65, "bonded": "O to 1 Si"}}, "at_the_top": {"bonds_to_the_slab_Å": {"O1–Si(s)": [1.75]}, "own_bonds_Å": {"O1–H3": 0.98, "H2–I4": 1.81}, "bader_charge_e": -0.71, "bader_charges_e": {"O1": -1.3, "H2": 0.28, "H3": 0.57, "I4": -0.27}, "work_function_eV": {"clean": 4.92, "with_it": 4.95}, "largest_move_of_a_slab_atom_Å": 0.17, "wavenumbers_cm-1": "409i 22 41 75 140 365 407 689 752 874 1092 3561", "structure_Å": "O1 0.00 0.00 1.68; H2 1.20 -0.32 2.29; H3 -0.67 -0.65 1.99; I4 2.89 -0.77 2.72; Si(s) 0.29 -0.03 -0.05"}}, "run_times": ["a search for a fragment's poses with the learned potential PET-MAD (93 atoms): 289 s on 16 vCPUs (AMD EPYC).", "a search for a step's saddles with the learned potential PET-MAD (94 atoms): 2,517 s on 16 vCPUs (AMD EPYC).", "rev-vdW-DF2 search for a saddle and its ends in our DFT code, with the learned potential PET-MAD choosing the steps, 2 runs (94 atoms): 191 to 682 s each on 16 vCPUs (AMD EPYC, Intel Xeon).", "rev-vdW-DF2 relaxation of a slab in our DFT code (90 atoms): 40 s on 16 vCPUs (AMD EPYC).", "rev-vdW-DF2 single point on a slab in our DFT code, with a search for lower electronic states, 3 runs (90 to 94 atoms): 27 to 269 s each on 16 vCPUs (AMD EPYC).", "r²SCAN+rVV10 single point on a slab in our DFT code, with a search for lower electronic states, 2 runs (90 to 94 atoms): 126 to 592 s each on 16 vCPUs (AMD EPYC, Intel Xeon).", "optB88-vdW single point on a slab in our DFT code, with a search for lower electronic states, 2 runs (90 to 94 atoms): 44 to 242 s each on 16 vCPUs (AMD EPYC, Intel Xeon).", "RPBE single point on a slab in our DFT code, with a search for lower electronic states, 2 runs (90 to 94 atoms): 29 to 159 s each on 16 vCPUs (AMD EPYC, Intel Xeon).", "searches for saddles and their ends with a learned potential, and not DFT (94 atoms): 8 s on one shared H100.", "rev-vdW-DF2 force constants of an adsorbate by finite differences in our DFT code (94 atoms): 302 s on 16 vCPUs (AMD EPYC)."]}